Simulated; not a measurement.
{"formula": "Pd7Ge2Te", "space_group": "I4/mmm", "property": "plasma frequency and Fermi velocity", "method": {"name": "r²SCAN", "program": "The DFT code and BoltzTraP2 26.3.1", "known_error": "In our tests on 28 metals, its plasma frequencies missed the measured ones by 13% in the median and were mostly too high, most of all in the magnets Fe and FeSn, at 1.7 and 2.6 times the measured."}, "notes": ["BoltzTraP2 interpolated the bands from 2044 irreducible k-points. The sums over the Fermi surface are at 300 K, without spin–orbit coupling. The plasma frequency is Drude's, unscreened. All electrons are taken to have one mean free path λ, which isn't calculated. Correlations that make electrons heavier are left out."], "structure": {"cell": {"a": 4.046, "c": 20.213}, "sites": [["Pd", "2a", 0, 0, 0], ["Pd", "4d", 0, 0.5, 0.25], ["Pd", "8g", 0, 0.5, 0.105], ["Ge", "4e", 0, 0, 0.1752], ["Te", "2b", 0, 0, 0.5]], "relaxed_in": "r²SCAN", "starting_structure": "a calculated one from the Alexandria database"}, "values": {"plasma_frequency_eV": 4.82, "rms_fermi_velocity_1e5_m_per_s": 6.91, "resistivity_times_mean_free_path_1e-16_ohm_m2": 15.2, "lowest_plasma_frequency_eV": 3.93, "highest_plasma_frequency_eV": 5.21, "resistivity_times_mean_free_path_along_best_axis_1e-16_ohm_m2": 13.2, "resistivity_times_mean_free_path_along_worst_axis_1e-16_ohm_m2": 22.0}, "ground_state": {"method": "r²SCAN", "program": "dft", "energy_above_hull_meV_per_atom": 51, "magnetic_order": "none"}, "notes_on_the_results": {"notes": ["The plasma frequency is 5.21 eV in the ab plane and 3.93 along c, with a root mean square of 4.82. On their own k-mesh, these sums have 0.31 states per eV and atom at the Fermi level.", "The resistivity times λ is 13.2 × 10⁻¹⁶ Ω m² in the ab plane and 22.0 along c, with a harmonic mean of 15.2."]}, "run_times": {"this_property": ["r²SCAN single point with band energies (10 atoms, 256 k-points, bands at 60 k-points): 19 s on 4 vCPUs (AMD EPYC).", "r²SCAN single point with band energies, 9 runs (10 atoms, 256 k-points): from 11 s (bands at 157 k-points) to 37 s (bands at 1,022 k-points) on 16 vCPUs (AMD EPYC), summing to 3.0 min.", "BoltzTraP2, band interpolation and Boltzmann transport, 5 runs (10 atoms, 7 bands): from 7 s (157 irreducible k-points) to 31 s (2,044 irreducible k-points) on 4 vCPUs (Intel Xeon), summing to 66 s.", "Together these used 54 vCPU-minutes."]}}